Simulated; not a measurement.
{"formula": "CsCuNiCl6", "space_group": "C2", "property": "relaxed structure and formation energy", "method": {"name": "r²SCAN+U+rVV10 (U = 2.4 eV on Ni)", "program": "dft", "known_error": "On oxides and halides with a U in our tests, it missed measured formation enthalpies by 0.03 eV per atom and volumes by 2% on average. Its competing phases and elements may have used any of our builds. Put on one zero, their energies agreed within 0.13 meV per atom in nine of ten, but about one magnetic run in fifty ended in another state."}, "notes": ["A learned potential took the relaxation's first steps, and DFT finished it. No distortion of lower symmetry was looked for, except any that an order of spins or orbitals brings, so the crystal may be unstable against one.", "The hull is built from a list of measured and predicted phases of these elements, in the same method. Most of those were relaxed by a learned potential and then loosely by DFT, which in a few left the potential's cell as it was.", "The energies of the metals with a U, and of O₂, F₂ and Cl₂, each have a shift that is fitted to measured formation enthalpies.", "A label such as Cl1 counts that element's sites, in the structure's order.", "The formation energy is relative to bcc Cs, fcc Cu, Ni's fitted energy and Cl₂'s fitted energy.", "Our list of phases has no other structure of this formula, so none was compared.", "r²SCAN binds monovalent Cu in halides too weakly against divalent Cu and the metal, by 0.3 to 0.5 eV for each Cu atom in our tests against measurement. So it makes the real CuCl, CuBr and CuI unstable, and halides with less Cu too stable.", "In our tests on five chlorides and bromides, the gap in r²SCAN with a U was up to 1.5 eV too narrow.", "r²SCAN+U+rVV10 can choose the wrong magnetic order, or give one to a crystal that really has none."], "caution": "Some of these results are doubtful; see the notes after them.", "structure": {"cell": {"a": 6.529, "b": 9.957, "c": 7.847, "beta": 95.79}, "sites": [["Cs", "2a", 0, 0, 0], ["Cu", "2b", 0, 0.7128, 0.5], ["Ni", "2b", 0, 0.3649, 0.5], ["Cl", "4c", 0.1314, 0.5526, 0.6705], ["Cl", "4c", 0.1716, 0.2305, 0.7101], ["Cl", "4c", 0.1856, 0.8644, 0.6492]], "relaxed_in": "r²SCAN+U+rVV10 (U = 2.4 eV on Ni)", "before_relaxation": {"source": "a calculated one from the Alexandria database", "space_group": "C2", "cell": {"a": 6.817, "b": 10.265, "c": 7.771, "beta": 95.32}, "sites": [["Cs", "2a", 0, 0, 0], ["Cu", "2b", 0, 0.6922, 0.5], ["Ni", "2b", 0, 0.3551, 0.5], ["Cl", "4c", 0.1138, 0.519, 0.6742], ["Cl", "4c", 0.1439, 0.212, 0.6841], ["Cl", "4c", 0.1872, 0.8391, 0.6588]]}}, "values": {"formation_energy_eV_per_atom": -1.041, "energy_above_hull_meV_per_atom": 105, "band_gap_eV": 0.36, "gap_is_direct": false, "least_direct_gap_eV": 0.42, "density_g_per_cm3": 3.06, "volume_Å3_per_atom": 28.19, "magnetic_order": "ferromagnetic", "kind_of_order_is_decided_in_this_method": false, "net_moment_μB_per_formula_unit": 2.0, "dimensions_of_bonding": 3, "is_polar": true, "nearest_neighbours_Å": {"Cu–Cl": 2.2, "Ni–Cl": 2.32, "Cs–Cl": 3.39}, "neighbours": {"Cs": "8 Cl (6 at 3.39 to 3.49 and 2 at 4.00 Å)", "Cu": "6 Cl (4 at 2.20 and 2 at 2.84 Å)", "Ni": "6 Cl (2 at 2.32, 2 at 2.41 and 2 at 2.46 Å) [NiCl₆ octahedron, angles 78 to 110°]", "Cl1": "1 Cu at 2.20 Å, 1 Ni at 2.41 Å (Cu–Cl–Ni 97°) and 1 Cs at 3.39 Å", "Cl2": "1 Ni at 2.32 Å, 1 Cu at 2.84 Å (Ni–Cl–Cu 88°) and 2 Cs at 3.49 and 4.00 Å", "Cl3": "1 Cu at 2.20 Å, 1 Ni at 2.46 Å (Cu–Cl–Ni 101°) and 1 Cs at 3.40 Å"}, "shortest_distances_of_other_pairs_Å": {"Cu–Ni": 3.46}, "lowest_mixture_of_other_formulas": [{"formula": "Cs2CuCl7", "space_group": "I4/mmm", "share_of_atoms": 0.37, "formation_energy_eV_per_atom": -1.228, "structure_is_by_analogy": true}, {"formula": "CuCl2", "space_group": "C2/m", "share_of_atoms": 0.222, "formation_energy_eV_per_atom": -0.73, "structure_is_from": "the Materials Project"}, {"formula": "NiCl2", "space_group": "R-3m", "share_of_atoms": 0.222, "formation_energy_eV_per_atom": -1.039, "structure_is_from": "the Materials Project"}, {"formula": "CsNiCl3", "space_group": "P6_3/mmc", "share_of_atoms": 0.185, "formation_energy_eV_per_atom": -1.611, "structure_is_from": "the Materials Project"}], "energy_above_that_mixture_meV_per_atom": 105}, "notes_on_the_results": {"notes": ["Another state ties with parallel spins, which are shown by convention.", "The lowest orders that were compared lie within 1 meV per magnetic atom of each other, so in this method the crystal would order only below about 10 K, if at all, unless other pairs of spins couple more strongly.", "Through its 6 Cl, Cu shares edges with 3 Ni. Through its 6 Cl, Ni shares edges with 3 Cu. That count leaves out Cs.", "The magnetic order is undecided, since the lowest states are too close to rank with confidence.", "The gap depends on the order: in r²SCAN+U+rVV10 and on the same k-points, another state, with opposed spins and no net moment, has a gap that is 0.06 eV wider.", "Occupations of the d shells' natural orbitals, out of 1 for each spin, with U = 2.4 eV on Ni: Ni, majority 1.00 × 4, 0.99 and minority 1.00 × 3, 0.19, 0.16.", "The electrons with a U may settle in several states, and this is the lowest that a search found in this cell.", "The band gap runs from the top of the valence bands at the zone-boundary point k = (0, 0, 0.5) in the minority spin to the bottom of the conduction bands at a point near k = (0, 0.53, 0.49) in the other. The least direct gap within one spin lies at a point near k = (0, 0.49, 0.5). Here k is in the reciprocal axes of the conventional cell."]}, "run_times": {"relaxation_and_ground_state": ["The learned potential PET-OMat, first guess at the structure, which DFT may not use (9 atoms): 11 s on 4 vCPUs (AMD EPYC).", "r²SCAN+U+rVV10 single point, 9 runs (9 atoms): from 21 s (24 k-points, spin-polarised, light settings) to 60 s (45 k-points, spin-polarised) on 4 vCPUs (Intel Xeon), summing to 5.5 min.", "r²SCAN+U+rVV10 single point, 8 runs (spin-polarised): from 11 s (18 atoms, 30 k-points, light settings) to 75 s (18 atoms, 96 k-points) on 16 vCPUs, summing to 4.0 min.", "r²SCAN+U+rVV10 search for the lowest filling of the orbitals, 2 runs (9 atoms, 12 k-points, spin-polarised, light settings): 38 to 49 s each on 4 vCPUs (Intel Xeon).", "r²SCAN+U+rVV10 relaxation (9 atoms, 63 k-points, spin-polarised, 8 steps): 38 s on 16 vCPUs (Intel Xeon).", "r²SCAN+U+rVV10 single point with band energies, 3 runs (9 atoms, 192 k-points, spin-polarised): from 13 s (bands at 28 k-points) to 52 s (bands at 146 k-points) on 16 vCPUs, summing to 80 s.", "Together these used 2.1 vCPU-hours."]}}